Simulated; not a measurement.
{"formula": "Tb2NpN4", "space_group": "Pbam", "property": "refractive index and optical absorption", "method": {"name": "r²SCAN by independent particles, moved to HSE06's gap, without excitons, local fields, phonons or spin–orbit coupling", "program": "our DFT code", "known_error": "We have no test on magnets or with 4f electrons held in the core, and in our tests on 54 other crystals with direct gaps over 1.2 eV, it missed the refractive index measured below the gap by 3% on average."}, "notes": ["Spin–orbit coupling, which is left out, splits a partly filled f shell, and may change the gap and this spectrum markedly.", "The onsets share the error of HSE06's gap. We have no test on such magnets, and in our tests on four magnetic dioxides of actinides HSE06 missed the measured gap by 0.3 eV on average.", "The remaining notes are on the crystal's structure and ground state.", "Tb is calculated as trivalent, with its 4f electrons held in the core, so their moment and levels are left out. Its PAW file is pslibrary's, regenerated with an added f projector that was set by agreement with VASP.", "A partly filled 5f shell has several states in r²SCAN, and a calculation can end in one that is up to 0.1 eV per atom above the lowest, with another gap and another ranking of the magnetic orders.", "The ground state's moments on neptunium are the spins alone, without the orbital moments that spin–orbit coupling brings. The real moments on neptunium, and their order, may be quite different, or they may vanish.", "r²SCAN puts the filled 5f levels of neptunium too high and the empty ones too low, so the real gap may be much wider than r²SCAN's.", "With spin–orbit coupling a gap in r²SCAN is usually too narrow, so it needn't be nearer the real one than the gap without.", "The ground state's values with spin–orbit coupling are our DFT code's without it, plus the changes that VASP finds in r²SCAN, since our DFT code can't add it with our PAW files that hold 4f electrons in the core.", "r²SCAN can choose the wrong magnetic order, or give one to a crystal that really has none."], "caution": "The crystal's structure or ground state is in some doubt; see the notes after the results.", "values": {"refractive_index_at_long_wavelengths": 2.71, "electronic_permittivity": 7.35, "refractive_index_at_589_nm": 2.87, "refractive_index_at_589_nm_by_polarisation": {"along a": 2.85, "along b": 2.9, "along c": 2.87}, "birefringence_at_long_wavelengths": 0.057, "birefringence_at_589_nm": 0.048, "abbe_number": null, "onset_of_direct_absorption_at_1_per_μm_eV": 2.89, "onset_above_band_gap_eV": 0.69, "onset_of_direct_absorption_at_10_per_μm_eV": 3.53, "direct_absorption_at_589_nm_per_μm": 0, "efficiency_of_an_ideal_solar_cell_0.5_μm_thick_by_direct_absorption_percent": 5.4}, "structure": {"cell": {"a": 5.824, "b": 9.617, "c": 3.529}, "sites": [["Tb", "4g", 0.0693, 0.3218, 0], ["Np", "2b", 0, 0, 0.5], ["N", "4g", 0.23, 0.0473, 0], ["N", "4h", 0.1384, 0.8076, 0.5]], "relaxed_in": "r²SCAN", "starting_structure": "a calculated one from the Alexandria database"}, "ground_state": {"method": "r²SCAN", "program": "our DFT code", "energy_above_hull_meV_per_atom": 0, "magnetic_order_without_4f_moments": "antiferromagnetic"}, "notes_on_the_results": {"notes": ["Every transition is moved up by 1.46 eV, which makes the least direct gap 2.63 eV, as in HSE06. The band gap in HSE06 is 2.20 eV, and without phonons nothing is absorbed between the two.", "The transition across r²SCAN's least direct gap is forbidden or nearly so: its Kane energy 2|p|²/m is under 0.01 eV. The first transition at that point whose mean Kane energy is 1 eV or more lies 1.64 eV higher.", "Some polarisation reaches 1 per μm at 2.67 eV, and each has done so by 2.89 eV. But they don't all reach it at once until 3.09 eV. By axis, it is first reached at 2.75 eV along a, 2.67 eV along b and 2.89 eV along c.", "Up to 10 eV, the mean ε₂, smoothed by 0.1 eV, has peaks of 8.4 at 4.8 eV and 7.2 at 7.3 eV.", "The mean index rises by 0.1535 from 656 to 486 nm, for an Abbe number of 12.2, which doesn't count, since the crystal absorbs at or near those wavelengths.", "Sunlight (AM1.5G) offers 10.7 mA/cm² above the band gap of 2.20 eV, of which a film 500 nm thick on a mirror, with no reflection at its front, absorbs 3.1 by direct transitions. With only the radiative loss of a perfect absorber with that gap, a film's efficiency would be 5.4%. With so indirect a gap a real film also absorbs with a phonon's help, as silicon does, and could be far more efficient. That is as uncertain as the absorption near the edge.", "The shift exceeds the gap that it corrects, so the strength of the absorption near the edge is uncertain. Where that absorption is strong, the index is uncertain too, even at long wavelengths. In a magnet one shift for all transitions is crude, and those within an ion's own shell, which colour many such crystals, are missing. With Np, spin–orbit coupling could lower the edge by anything from almost nothing to about 1.2 eV, and no value from this spectrum is corrected for that. If p, d or f levels of Np form a band edge, spin–orbit coupling mixes them, which can brighten a weak or forbidden transition, though not one that parity forbids, and can shrink the spread between polarisations. The 4f electrons of Tb are held in the core, so every transition from or to them is missing, and the real crystal can absorb light below these onsets. r²SCAN misplaces the f levels of Np, so the transitions from or to them are unreliable.", "The remaining notes are on the crystal's structure and ground state.", "The ground state's band edges weren't searched for again with spin–orbit coupling, so its gap with that may be too wide."]}, "run_times": {"this_property": ["Our DFT code, HSE06 single point with band energies, 2 runs (28 atoms, 24 k-points, bands at 6 k-points, spin-polarised): 21 min each on 16 vCPUs (Intel Xeon).", "Our DFT code, PBEsol+U single point, 2 runs (28 atoms, 8 k-points, spin-polarised): 27 to 33 s each on 4 vCPUs (Intel Xeon).", "Our DFT code, PBEsol+U search for the lowest filling of the orbitals (28 atoms, 8 k-points, spin-polarised, light settings): 56 s on 4 vCPUs (Intel Xeon).", "Our DFT code, r²SCAN single point with independent-particle optics, 2 runs (28 atoms, 96 k-points, spin-polarised): 65 s (1 k-point for the optics, 124 empty bands) and 17 min (173 empty bands, k·p interpolation between the k-points) on 16 vCPUs (Intel Xeon).", "Together these used 16 vCPU-hours."]}}